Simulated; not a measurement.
{"formula": "CaZnSiO4·H2O", "space_group": "Cc", "property": "lattice thermal conductivity", "of": {"temperature_K": 300}, "method": {"name": "the phonons' Boltzmann equation with three-phonon, four-phonon and isotope scattering, and wave-like tunnelling between branches, on forces from r²SCAN", "program": "The DFT code, phono3py 4.13 and FourPhonon 1.3, with our own scripts for the force constants", "known_error": "In our test of r²SCAN near 300 K on 44 crystals that are bonded in three dimensions, it lay typically 13% above single crystals' measured values and 50% above polycrystals', and one in ten was off by a factor of 2. None of those was a metal or a magnet, or held hydrogen."}, "notes": ["The conductivity is a mean over directions, for the perfect lattice as it is at 0 K, whether or not that survives to this temperature.", "The force constants were fitted to the forces in 142 randomly displaced supercells, with Born charges found by perturbation theory with r²SCAN.", "The strongest bonds set the cubic forces' share, which says little of a loosely held atom.", "The carriers' medians are weighted by the heat that each mode carries, and that of the free path needn't be the product of the other two. These medians follow whichever modes still carry the heat, so more scattering can raise them.", "Branches are counted from the lowest at each wavevector.", "The phonons' mesh has 378 wavevectors, and a listed mode's share of the heat is that of all its equivalent wavevectors together. The modes nearest Γ also stand for the longer waves that the mesh misses, so their shares, and those of the lowest frequencies, depend on the mesh.", "Tunnelling between branches is in the conductivity, and is left out of the shares of the heat and of the medians.", "Hydrogen's zero-point motion is large, and its effect on the force constants is left out. In our test, r²SCAN gave LiH 1.5 times its measured conductivity, and NaH 3 times a pressed pellet's.", "An element's sites are numbered in the order in which the structure lists them.", "Wavevectors q are in the reciprocal axes of the conventional cell. After ≡ comes the shortest equivalent one.", "The remaining notes are on the crystal's structure and ground state.", "The gap in r²SCAN is typically 20 to 30% too narrow, by our tests."], "structure": {"cell": {"a": 5.111, "b": 15.859, "c": 5.413, "beta": 103.27}, "sites": [["Ca", "4a", 0, 0.0726, 0], ["Zn", "4a", 0.1545, 0.2495, 0.3603], ["H", "4a", 0.2994, 0.0826, 0.5793], ["H", "4a", 0.4717, 0.0125, 0.7533], ["Si", "4a", 0.1647, 0.3619, 0.8788], ["O", "4a", 0.2563, 0.4547, 0.8063], ["O", "4a", 0.2809, 0.3405, 0.1774], ["O", "4a", 0.293, 0.0418, 0.7153], ["O", "4a", 0.2911, 0.2927, 0.7068], ["O", "4a", 0.3365, 0.1438, 0.3112]], "relaxed_in": "r²SCAN", "starting_structure": "a measured one from the Crystallography Open Database"}, "values": {"conductivity_W_per_m_K": 4.4, "conductivity_by_axis_W_per_m_K": {"a": 4.7, "b": 3.6, "c": 5.0}, "isotopically_pure_conductivity_W_per_m_K": 4.5, "conductivity_in_100_nm_grains_W_per_m_K": 3.1, "conductivity_by_axis_within_one_100_nm_grain_W_per_m_K": {"a": 3.3, "b": 2.3, "c": 3.6}, "frequency_below_which_heat_is_carried_in_100_nm_grains_cm-1": {"50%": 74, "90%": 178}, "percent_of_heat_by_the_lowest_three_branches_in_100_nm_grains": 75, "lattice_thermal_diffusivity_mm2_per_s": 1.8, "isochoric_heat_capacity_MJ_per_m3_K": 2.4, "heat_carriers": {"median_free_path_nm": 42, "median_speed_km_per_s": 3.4, "median_lifetime_ps": 10, "percent_of_heat_capacity_that_carries_half_the_heat": 0.55}, "frequency_below_which_heat_is_carried_cm-1": {"50%": 66, "90%": 143}, "percent_of_heat_by_frequency_cm-1": {"0 to 50": 32, "50 to 75": 32, "75 to 100": 18, "100 to 125": 6, "125 to 150": 3, "150 to 175": 2, "175 to 200": 2, "200 to 225": 1, "over 225": 4}, "percent_of_heat_by_branch": {"1": 30, "2": 30, "3": 23, "4": 3, "5": 2, "6": 1, "7 to 60": 11}, "modes_that_carry_the_most_heat": [{"branch": 3, "at": "q = (1/9, 0, 0)", "equivalent_wavevectors": 2, "frequency_cm-1": 51, "speed_km_per_s": 6.5, "lifetime_ps": 19, "percent_of_heat": 3.5}, {"branch": 3, "at": "q = (0, 1/3, 0)", "equivalent_wavevectors": 2, "frequency_cm-1": 44, "speed_km_per_s": 5.9, "lifetime_ps": 24, "percent_of_heat": 3.4}, {"branch": 3, "at": "q = (0, 0, 1/7)", "equivalent_wavevectors": 2, "frequency_cm-1": 68, "speed_km_per_s": 7.0, "lifetime_ps": 12, "percent_of_heat": 3.1}, {"branch": 1, "at": "q = (0, 1/3, 0)", "equivalent_wavevectors": 2, "frequency_cm-1": 27, "speed_km_per_s": 3.7, "lifetime_ps": 50, "percent_of_heat": 2.8}, {"branch": 3, "at": "q = (0, 1/3, 1/7)", "equivalent_wavevectors": 4, "frequency_cm-1": 81, "speed_km_per_s": 6.4, "lifetime_ps": 8.0, "percent_of_heat": 2.7}, {"branch": 2, "at": "q = (0, 1/3, 0)", "equivalent_wavevectors": 2, "frequency_cm-1": 28, "speed_km_per_s": 4.0, "lifetime_ps": 37, "percent_of_heat": 2.4}, {"branch": 2, "at": "q = (1/9, 1/3, 0)", "equivalent_wavevectors": 4, "frequency_cm-1": 36, "speed_km_per_s": 3.5, "lifetime_ps": 26, "percent_of_heat": 2.4}, {"branch": 1, "at": "q = (1/9, 1/3, 0)", "equivalent_wavevectors": 4, "frequency_cm-1": 34, "speed_km_per_s": 3.2, "lifetime_ps": 30, "percent_of_heat": 2.3}], "heat_capacity_weighted_anharmonic_linewidth_percent_of_frequency": 2.2, "cubic_forces_at_classical_thermal_displacements_percent_of_harmonic": 16, "four_phonon_percent_of_heat_carrying_phonons_scattering": 8, "tunnelling_percent_of_conductivity": 8}, "ground_state": {"method": "r²SCAN", "program": "dft", "energy_above_hull_meV_per_atom": 0, "magnetic_order": "none"}, "notes_on_the_results": {"notes": ["The conductivity would be 8% higher without four-phonon scattering, and unchanged in the relaxation-time approximation.", "Our own correction for the longest sound waves, which phono3py's mesh samples poorly, gives 17% of the conductivity.", "The grains' walls are taken to scatter every phonon. The conductivity in grains includes 0.37 W/(m K) of tunnelling, which was calculated again with the walls' scattering added to the modes' widths. The values by axis within one grain include tunnelling.", "Tunnelling isn't calculated again for the mean values without four-phonon scattering and with one isotope of each element, but is held at 0.36 W/(m K).", "By the fitted force constants, the lowest optical mode at Γ is 95 cm⁻¹, with 68% of its kinetic energy on Zn and 26% on O (13% on O2); and the lowest mode of the waves that double the cell, at the zone-boundary point q = (1, 0, 0) ≡ (0, 1, 0), is 69 cm⁻¹, moving the atoms mostly along c, with 52% of its kinetic energy on Zn, 34% on O (15% on O4 and 10% on O2) and 11% on Si. A mode can be low because its atoms are heavy, so these shares needn't show which atom is held most loosely.", "A separate calculation of its harmonic spectrum, by frozen waves, found no imaginary mode at its own wavevectors."]}, "run_times": {"this_property": ["Drawing of randomly displaced supercells: 5 s on 4 vCPUs (AMD EPYC).", "r²SCAN single point, 125 runs: from 8 s (60 atoms, 4 k-points) to 77 s (100 atoms, 2×2×2 k-mesh) on 4 vCPUs, summing to 57 min.", "r²SCAN single point, 21 runs: from 5 s (60 atoms, 9 k-points) to 33 s (100 atoms, 6 k-points) on 16 vCPUs, summing to 3.7 min.", "r²SCAN DFPT permittivity and Born charges with their ground state (20 atoms, 48 k-points, further k-points of its own for the field's response): 83 s on 4 vCPUs (Intel Xeon Platinum 8488C).", "phono3py and FourPhonon, phonon Boltzmann transport with three-phonon scattering and randomly sampled four-phonon processes, after a fit of force constants to given forces (20 atoms, 378 three-phonon q-points): 14 min on 16 vCPUs (AMD EPYC).", "Together these used 8.7 vCPU-hours."]}}